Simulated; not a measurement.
{"formula": "Cs2LiScAt6", "space_group": "Fm-3m", "property": "refractive index and optical absorption", "method": {"name": "r²SCAN+rVV10 by independent particles, moved to HSE06's gap, without excitons, local fields, phonons or spin–orbit coupling", "program": "dft", "known_error": "In our tests on 54 crystals with direct gaps over 1.2 eV, it missed the refractive index measured below the gap by 3% on average, while Abbe numbers were about a quarter too high, and absorption near the edge was often only half the measured."}, "notes": ["If p, d or f levels of At form a band edge, spin–orbit coupling mixes them, which can brighten a weak or forbidden transition, though not one that parity forbids.", "The onsets share the error of HSE06's gap. We have no test against measurement on compounds of Po or At, and in our tests on 56 of Tl, Pb or Bi, HSE06 without spin–orbit coupling missed the measured gap by 0.5 eV on average, and was usually too wide.", "The remaining notes are on the crystal's structure and ground state.", "Nearly all the compounds of At from which the hull is built are copies of like elements' compounds, so a missing competing phase is likelier than usual.", "Spin–orbit coupling, left out unless a result names it, is strong in At. In our r²SCAN tests it raised four astatides' formation energies by 0.2 eV per At atom, lowered KAtF₄'s by as much, and narrowed the astatides' gaps by up to 0.9 eV.", "The gap in r²SCAN+rVV10 is typically 20 to 30% too narrow, by our tests.", "With spin–orbit coupling a gap in r²SCAN+rVV10 is usually too narrow, so it needn't be nearer the real one than the gap without."], "caution": "Some of these results are doubtful; see the notes after them.", "structure": {"cell": {"a": 11.98}, "sites": [["Cs", "8c", 0.25, 0.25, 0.25], ["Li", "4a", 0, 0, 0], ["Sc", "4b", 0.5, 0.5, 0.5], ["At", "24e", 0.2523, 0, 0]], "relaxed_in": "r²SCAN+rVV10", "starting_structure": "a guess, made by putting other elements into a known structure and scaling its cell"}, "values": {"refractive_index_at_long_wavelengths": 2.15, "electronic_permittivity": 4.61, "refractive_index_at_589_nm": 2.3, "abbe_number": 8.1, "onset_of_direct_absorption_at_1_per_μm_eV": 2.92, "onset_above_band_gap_eV": 0.13, "onset_of_direct_absorption_at_10_per_μm_eV": 3.19, "direct_absorption_at_589_nm_per_μm": 0, "efficiency_of_an_ideal_solar_cell_0.5_μm_thick_by_direct_absorption_percent": 5.5}, "ground_state": {"method": "r²SCAN+rVV10", "program": "dft", "energy_above_hull_meV_per_atom": 19, "magnetic_order": "none"}, "notes_on_the_results": {"notes": ["Every transition is moved up by 0.72 eV, which makes the least direct gap 2.79 eV, as in HSE06. That is also its band gap.", "The transition across r²SCAN+rVV10's least direct gap, at Γ, is forbidden or nearly so: its Kane energy 2|p|²/m is under 0.01 eV. The first transition at that point whose mean Kane energy is 1 eV or more lies 0.35 eV higher.", "Up to 10 eV, the mean ε₂, smoothed by 0.1 eV, has 5 peaks, of which the lowest in energy and the most prominent are 5.5 at 3.4 eV, 3.9 at 4.2 eV, 6.5 at 6.7 eV and 5.3 at 8.1 eV.", "Sunlight (AM1.5G) offers 3.1 mA/cm² above the band gap of 2.79 eV, of which a film 500 nm thick on a mirror, with no reflection at its front, absorbs 2.4. With only the radiative loss of a perfect absorber with that gap, a film's efficiency would be 5.5%.", "Spin–orbit coupling, which is left out, narrows the least direct gap by 0.53 eV, and may move the onsets by as much. The Abbe number would be lower, with the edge so near to blue light. A solar cell's efficiency could be far from this one."]}, "run_times": {"this_property": ["HSE06 single point with band energies (10 atoms, 3×3×3 k-mesh, bands at 3 k-points): 19 s on 16 vCPUs (AMD EPYC).", "r²SCAN+rVV10 single point with independent-particle optics, 2 runs (10 atoms, 4×4×4 k-mesh): 15 s (1 k-point for the optics, 28 empty bands) and 97 s (77 empty bands, k·p interpolation between the k-points) on 4 vCPUs (AMD EPYC).", "Together these used 13 vCPU-minutes."]}}